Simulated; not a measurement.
{"formula": "Ba2ZrTiO6", "space_group": "Fm-3m", "property": "barrier to an ion's migration", "of": {"ion": "Ba", "charge": 2, "mechanism": "interstitial", "path": "the easiest"}, "method": {"name": "r²SCAN in a supercell, on paths from nudged elastic bands in the learned potential PET-MAD", "program": "The DFT code, with UPET 0.3.1 and ASE 3.30 for the paths", "known_error": "For insulators' own interstitials we have compared only four barriers with measurements, and plain r²SCAN was 0.2 to 0.4 eV too low for F in three fluorites, and 0.06 for Ag in AgBr."}, "notes": ["The barrier is the least energy, above the lowest form of one isolated interstitial, at which the hops that were found join into an endless path. The energy to make the interstitial, its binding to other defects, and zero-point motion are left out.", "The supercell has 80 atoms and repeats every 11.6 Å, with the crystal's lattice held. The interstitial is made by adding Ba²⁺, against a uniform background charge, so no polaron goes with it.", "The potential's own values, the hops' lengths and the size corrections come from structures that the learned potential PET-MAD relaxed and DFT didn't. The potential was trained on r²SCAN, and has no notion of charge.", "Each energy has its own size correction, for the strain between the defect and its periodic copies, which the potential finds in a cell of 320 atoms.", "Fixed settings of the search for hops, unless a run says otherwise: BFGS relaxes the defect's forms to 0.015 eV/Å or for 150 steps, whichever comes first. A band starts with 5 to 9 images between its ends, and has springs of 1 eV/Å² and the improved tangent. FIRE moves it to 0.3 eV/Å or for 25 steps, and then, with its top image climbing and looser limits for the others, to 0.04 eV/Å or for 80 steps. A band that passes a resting place is split there. A top image that hasn't settled is then moved on its own, by BFGS. A hop is given up if its ends relax to other places, if over 0.12 eV/Å is left on its top image, or if an atom jumps over 2.2 Å between images. In a larger cell BFGS relaxes each form and saddle to 0.01 eV/Å or for 110 steps, with a saddle kept from moving along its band. Any band still running 120 minutes into the search is stopped, and so is any relaxation at 180 minutes.", "Fixed settings of DFT's correction of a hop: it takes up to 10 quasi-Newton steps, which start from the potential's force constants and move no atom over 0.2 Å. They end once the next is predicted to change the energy by under 0.02 eV, or 0.06 after the last that is allowed, and that change is added. A saddle whose first forces reach 0.15 eV/Å (rms) is also tested by a step off it, if any step is left.", "The remaining notes are on the crystal's structure and ground state.", "The gap in r²SCAN is typically 20 to 30% too narrow, by our tests."], "caution": "Some of these results are doubtful; see the notes after them.", "structure": {"cell": {"a": 8.191}, "sites": [["Ba", "8c", 0.25, 0.25, 0.25], ["Zr", "4a", 0, 0, 0], ["Ti", "4b", 0.5, 0.5, 0.5], ["O", "24e", 0.2573, 0, 0]], "relaxed_in": "r²SCAN", "starting_structure": "a calculated one from the Open Quantum Materials Database"}, "values": {"barrier_eV": 0.34, "path_crosses_the_crystal": "along ⟨100⟩, or along a like direction in a separate row", "hops_calculated_in_DFT": [{"between": "two like forms of the interstitial", "atoms_move_by_Å": [1.41, 1.34, 1.34], "saddle_above_the_lowest_form_eV": 0.34}], "neighbours_of_the_ion_that_moves_farthest": {"at_the_limiting_saddle": "4 O at 2.26 to 2.53 Å and 1 Ti at 2.72 Å", "nearest_other_atom_there": "Ba at 2.84 Å", "nearest_O_there_had_they_not_moved": "1.66 to 2.51 Å"}, "size_correction_in_the_barrier_eV": -0.07, "by_the_learned_potential_alone": {"barrier_eV": 0.36, "energies_along_the_limiting_hop_without_size_correction_eV": [0.0, 0.15, 0.36, 0.43, 0.33, 0.1, 0.0], "limiting_hop_bows_by_Å": 0.5}}, "ground_state": {"method": "r²SCAN", "program": "dft", "energy_above_hull_meV_per_atom": 1, "magnetic_order": "none"}, "notes_on_the_results": {"notes": ["As the potential relaxes it, without DFT, the interstitial is a pair of Ba atoms 2.68 Å apart, in place of one on a site of Ba.", "On the potential's interstitial and saddle, r²SCAN found forces of 0.10 eV/Å (rms). Relaxing them in r²SCAN moved atoms by up to 0.06 Å. That took 1 step for the interstitial and 1 step for the saddle.", "Joining hops into one network in all three directions takes 1.07 eV, by a calculation that rests partly on structures which only the potential relaxed.", "In the supercell the potential has 0.43 eV for the saddle that limits its own easiest path, and on the same structures, with no atom moved, a second potential, PET-OMat, has 0.33 eV.", "The search follows a limited number of forms and hops, and can miss a lower path. Of 3 candidate hops, 2 were followed to a saddle."]}, "run_times": {"this_property": ["The learned potential PET-MAD, relaxations and nudged elastic bands for an interstitial's hops (81 atoms, at least 2 paths, minima and saddles relaxed again with 321 atoms): 7.3 min on 16 vCPUs (AMD EPYC).", "The learned potential PET-MAD, finite-difference Hessian to precondition DFT's steps, 2 runs (81 atoms): 1.8 to 1.9 min each on 4 vCPUs (AMD EPYC).", "r²SCAN single point, 4 runs (81 atoms, 1 k-point, charged cell): 22 to 31 s each on 4 vCPUs (AMD EPYC), summing to 1.8 min.", "Together these used 2.3 vCPU-hours."]}}